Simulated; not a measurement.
{"formula": "RbTl2F3", "space_group": "Pmc2_1", "property": "Bader charges", "method": {"name": "r²SCAN+rVV10, with Bader's analysis of the density", "program": "our DFT code", "known_error": "In our tests on over 100 crystals, our DFT code's and VASP's mean charges of an element differed by 0.01 e in the median, and by about 0.3 e at most, in perchlorates, where our DFT code's match a calculation with all the electrons."}, "notes": ["A Bader charge is not an oxidation state: in a salt it's usually smaller, and in an alloy it also counts how the atoms share the space.", "Our own script averages the atoms' charges, and gives any maximum of the density on a bond between two like atoms of a non-metal or metalloid to those atoms.", "The values leave out spin–orbit coupling.", "The remaining notes are on the crystal's structure and ground state.", "Without spin–orbit coupling, the gap in r²SCAN+rVV10 of a halide of Tl or Pb is typically about 10% too narrow.", "With spin–orbit coupling a gap in r²SCAN+rVV10 is usually too narrow, so it needn't be nearer the real one than the gap without."], "caution": "The crystal's structure or ground state is in some doubt; see the notes after the results.", "values": {"mean_charges_e": {"Rb": 0.89, "Tl": 0.76, "F": -0.81}, "mean_basin_volumes_Å3": {"Rb": 23.6, "Tl": 27.5, "F": 15.5}}, "structure": {"cell": {"a": 3.511, "b": 10.36, "c": 6.868}, "sites": [["Rb", "2a", 0, 0.0674, 0], ["Tl", "2a", 0, 0.2764, 0.4425], ["Tl", "2b", 0.5, 0.4073, 0.8645], ["F", "2a", 0, 0.3312, 0.0791], ["F", "2b", 0.5, 0.1209, 0.3194], ["F", "2b", 0.5, 0.1908, 0.7477]], "relaxed_in": "r²SCAN+rVV10", "starting_structure": "a calculated one from the Alexandria database"}, "ground_state": {"method": "r²SCAN+rVV10", "program": "our DFT code", "energy_above_hull_meV_per_atom": 37, "magnetic_order": "none"}, "notes_on_the_results": {"notes": ["The remaining notes are on the crystal's structure and ground state.", "The crystal's relaxation moved far from the starting structure."]}, "run_times": {"this_property": ["Our DFT code, r²SCAN+rVV10 single point with Bader charges (12 atoms, 162 k-points): 45 s on 4 vCPUs (Intel Xeon)."]}}